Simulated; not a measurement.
{"material": "amorphous GeO₂", "defect": "S in place of O", "method": "These results are calculated by density functional theory, in the hybrid HSE06 unless a key names another functional. The film is modelled by 6 periodic cells, with no surface, which were chosen from 11 for a low energy and a wide gap. First the learned potential PET-MAD-S 1.6 quenched them from the melt at about 60 K/ps, with springs to keep hot anions from pairing. r²SCAN then aged each by keeping whichever of over 100 local disturbances lowered it, and r²SCAN+rVV10 relaxed it to zero stress. Plain r²SCAN then relaxed its atoms once more. Each site is a random O atom of a cell. The film only relaxes about the defect, and isn't melted or annealed with it, so an impurity that was there during growth may be bonded otherwise. Our plane-wave PAW DFT code relaxed each charge at fixed volume and spin, first in r²SCAN (500 eV) from distorted starts and from the neighbouring charges' structures, and then in HSE06 (450 eV) from the best of those, at the k-point (¼, ¼, ¼), with Γ too for the band edges. Spin–orbit coupling and zero-point motion are left out. Charged cells have Kumagai and Oba's correction, and vertical levels that of Gake et al., both in our own code, with the film's dielectric constants from perturbation theory in r²SCAN, at Γ in one to three of its cells.", "known_error": "In our tests, mostly on vacancies, H and main-group guests in oxides and nitrides, a site's thermodynamic level in HSE06 moved by 0.05 eV in VASP at the same structures (root mean square), by 0.2 in a cell four times as large, and by 0.2 with 60% more starts, which moved a mean of six sites by 0.1. Most hardly moved, and a few by 1 eV or more. Those starts moved HSE06's vertical levels by 0.4 eV, and formation energies in both HSE06 and r²SCAN by 0.2, apart from two sites in Si₃N₄. Where we compared them, HSE06's gaps of such cells lay from about 1.5 eV under measured ones (SiO₂ and AlN) to about 1 over (Nb₂O₅), so whether a level near an edge is in a real film's gap isn't settled.", "check_against_measurements": "In HSE06, eleven vertical levels in amorphous oxides were 0.9 eV from measured absorption, photoemission and detrapping energies (root mean square), which misses our bar of 0.6, though an absorption also has the attraction that these leave out. The error in a change was 1.2 eV, against 2.1 for predicting none. HSE06's thermodynamic levels in two silicate glasses failed against redox potentials in melts: under 80% of pairs were in order, and changes were worse than predicting none. A melt compensates each charge and these cells don't, and the errors follow the defect's charge, by about 1 eV for each unit.", "definitions": "A level is the Fermi level at which two relaxed charges are equal in energy, whatever barrier lies between them. A vertical level keeps the atoms of its first charge, and has no attraction between electron and hole. Each method's edges are its own highest filled and lowest empty levels of the same cell with nothing added. They can be tail states, and they and the film's own traps can lie on the miscoordinated atoms that a fast quench leaves. U is the level at which a charge gains an electron less that at which it loses one. It is given only at sites where every carrier is on or beside the defect, so its mean needn't be the difference of the mean levels. A carrier counts as spread if under about half of it lies in a sphere of 15 atoms' volume. So small a cell can't hold a shallow, hydrogen-like state. A state with no unpaired electron is spin-restricted. Each method has its own state of each charge, which is the lowest that it found, except that one with a spread carrier has to be 0.7 eV lower to count, and one with a carrier trapped elsewhere 0.5 eV. Charges that weren't tried can be lower, as the film itself can trap further carriers. A bond is any contact within 0.45 Å of the covalent radii's sum that no third atom bridges at over 80°. Formation energies have the Fermi level at the method's own valence edge, and exchange atoms with orthorhombic S₈ and O₂ molecules. They leave out what the glass itself gained, where undoing the defect shows a gain. An atom's spin or share is that in its Voronoi cell.", "charges_tried": ["+2", "+1", "0", "−1"], "site": "4 of 6", "place_angstrom": [7.14, 8.13, 5.43], "bonds_of_the_O_that_was_there_in_r2scan": "Ge at 1.73, Ge at 1.75 Å", "the_host_cells_atoms_by_number_of_bonds_in_r2scan": {"Ge": {"4": 35, "5": 1}, "O": {"2": 71, "3": 1}}, "structure_before_relaxing_made_from_the_r2scan_host": {"lattice_angstrom": [[11.869, 0.055, -0.05], [0.055, 12.059, -0.165], [-0.05, -0.165, 12.231]], "positions_angstrom": {"Ge1": [2.55, 2.88, 2.69], "Ge2": [0.16, 8.13, 9.55], "Ge3": [2.22, 9.86, 6.77], "Ge4": [2.23, 8.12, 4.3], "Ge5": [9.19, 2.96, 6.04], "Ge6": [11.21, 7.44, 3.66], "Ge7": [11.16, 3.97, 8.07], "Ge8": [5.9, 1.23, 11.0], "Ge9": [8.82, 8.25, 9.52], "Ge10": [4.68, 5.85, 8.45], "Ge11": [6.89, 10.37, 10.67], "Ge12": [6.5, 4.24, 6.69], "Ge13": [1.86, 4.73, -0.04], "Ge14": [11.54, 9.73, 1.49], "Ge15": [11.7, 7.22, 0.14], "Ge16": [7.9, 3.45, 0.23], "Ge17": [6.11, 8.48, 0.77], "Ge18": [5.13, 2.55, 4.39], "Ge19": [2.1, 11.96, 1.6], "Ge20": [2.7, 9.53, 9.87], "Ge21": [6.92, 7.27, 6.94], "Ge22": [1.34, 5.29, 4.46], "Ge23": [8.05, 2.07, 3.3], "Ge24": [4.08, 11.91, 5.46], "Ge25": [1.48, 6.04, 7.77], "Ge26": [4.33, 10.14, 2.8], "Ge27": [8.66, 8.74, 4.87], "Ge28": [9.0, 0.45, 7.82], "Ge29": [9.6, 11.22, 3.54], "Ge30": [2.97, 0.39, 11.22], "Ge31": [4.07, 6.73, 11.26], "Ge32": [6.05, 11.85, 8.08], "Ge33": [10.84, 10.35, 6.32], "Ge34": [8.56, 6.64, -0.04], "Ge35": [0.94, 2.29, 9.94], "Ge36": [9.85, 2.2, 10.27], "O37": [4.37, 1.22, 11.84], "O38": [3.28, 5.21, 11.53], "O39": [9.49, 7.68, 3.72], "O40": [2.87, 8.48, 5.87], "O41": [5.21, 7.05, 7.27], "O42": [9.08, 0.69, 3.06], "O43": [11.48, 9.03, -0.09], "O44": [8.48, 9.67, 10.5], "O45": [2.34, 1.27, 9.86], "O46": [1.59, 5.37, 6.18], "O47": [4.82, 11.51, 6.96], "O48": [8.25, 10.3, 4.19], "O49": [10.06, 11.11, 7.69], "O50": [2.01, 1.22, 2.9], "O51": [0.86, 10.82, 2.06], "O52": [10.17, 6.46, 0.57], "O53": [7.54, 5.65, 6.63], "O54": [7.71, 5.16, 0.26], "O55": [5.86, 9.32, 11.59], "O56": [6.97, 11.96, 11.39], "O57": [2.97, 5.57, 8.55], "O58": [11.41, 1.43, 10.43], "O59": [11.81, 8.03, 2.08], "O60": [10.42, 8.44, 8.9], "O61": [5.25, 6.39, 10.01], "O62": [7.65, 2.96, 6.9], "O63": [6.16, 10.44, 9.09], "O64": [4.88, 11.04, 4.17], "O65": [0.99, 5.97, 0.82], "O66": [6.55, 1.58, 4.04], "O67": [5.6, 1.16, 9.27], "O68": [3.53, 10.83, 10.68], "O69": [0.2, 6.82, 10.7], "O70": [10.42, 4.11, 6.49], "O71": [7.63, 2.86, 1.83], "O72": [0.49, 8.37, 4.62], "O73": [2.22, 3.44, 1.09], "O74": [8.57, 6.8, 10.47], "O75": [0.52, 10.03, 7.06], "O76": [4.27, 3.02, 2.95], "O77": [3.05, 8.03, 10.7], "O78": [5.58, 4.02, 5.22], "O79": [4.06, 1.57, 5.38], "O80": [1.22, 7.71, 8.17], "O81": [4.9, 7.24, 0.55], "O82": [5.77, 9.34, 2.24], "O83": [9.91, 8.88, 6.08], "O84": [9.36, 2.65, 11.87], "O85": [0.59, 2.75, 8.27], "O86": [3.69, 11.22, 1.59], "O87": [1.74, 0.5, 0.17], "O88": [1.66, 3.67, 3.96], "O89": [2.48, 11.26, 5.71], "O90": [5.43, 4.32, 8.06], "O91": [10.85, 11.23, 4.78], "O92": [9.81, 1.43, 6.62], "O93": [7.74, 8.15, 8.17], "O94": [8.78, 1.07, 9.45], "O95": [2.99, 9.04, 3.05], "O96": [2.46, 6.46, 3.79], "O97": [8.94, 3.17, 4.34], "O98": [7.73, 7.87, 0.89], "O99": [10.05, 10.32, 2.1], "O100": [0.96, 9.63, 10.01], "O101": [9.92, 3.64, 9.26], "O102": [11.85, 5.51, 8.38], "O103": [7.47, 12.08, 7.09], "O104": [0.98, 3.76, 10.89], "O105": [3.17, 9.77, 8.22], "O106": [11.57, 5.76, 3.92], "O107": [6.6, 2.77, 11.36], "S108": [7.14, 8.13, 5.43]}}, "gap_in_hse06_ev": 5.14, "gap_in_r2scan_ev": 3.87, "levels": [{"charges": "+2/+1", "above_valence_edge_in_hse06_ev": 2.13, "below_conduction_edge_in_hse06_ev": 3.01, "above_valence_edge_in_r2scan_ev": 1.15}, {"charges": "+1/0", "above_valence_edge_in_hse06_ev": 0.74, "below_conduction_edge_in_hse06_ev": 4.39, "above_valence_edge_in_r2scan_ev": -0.01}, {"charges": "0/−1", "above_valence_edge_in_hse06_ev": 5.4, "below_conduction_edge_in_hse06_ev": -0.27, "above_valence_edge_in_r2scan_ev": 4.39, "notes_on_hse06": ["Here it lies above the conduction edge, so charge −1 is at best metastable."]}, {"charges": "+2/0", "above_valence_edge_in_hse06_ev": 1.44, "below_conduction_edge_in_hse06_ev": 3.7, "above_valence_edge_in_r2scan_ev": 0.57}], "vertical_levels": [{"from_charge": "+2", "to_charge": "+1", "above_valence_edge_in_hse06_ev": 4.17, "below_conduction_edge_in_hse06_ev": 0.97}, {"from_charge": "+1", "to_charge": "0", "above_valence_edge_in_hse06_ev": 2.02, "below_conduction_edge_in_hse06_ev": 3.12}, {"from_charge": "0", "to_charge": "+1", "above_valence_edge_in_hse06_ev": -0.23, "below_conduction_edge_in_hse06_ev": 5.36, "notes_on_hse06": ["Here it lies within the valence band."]}, {"from_charge": "−1", "to_charge": "0", "above_valence_edge_in_hse06_ev": 3.35, "below_conduction_edge_in_hse06_ev": 1.78}], "u_by_charge_in_hse06_ev": {"+1": -1.39, "0": 4.66}, "states_in_hse06": [{"charge": "+2", "unpaired_electrons": 0, "carriers": "on or beside the defect", "lowest_of_the_charges_tried_at_fermi_levels": "below 1.44 eV", "formation_energy_in_r2scan_ev": 0.98, "correction_included_in_hse06_ev": 1.3, "bonds_of_the_added_S": "O at 1.57, Ge at 2.33, Ge at 2.36 Å", "new_bonds_between_anions": ["O53–S108 at 1.57 Å"], "unpaired_electrons_tried_in_either_method": [0, 2], "starts": {"HSE06": 1, "r²SCAN": 12}, "largest_force_ev_per_angstrom": 0.041, "relaxed_positions_of_atoms_that_moved_over_0.15_angstrom": {"Ge2": [0.17, 7.94, 9.49], "Ge3": [2.17, 10.1, 6.8], "Ge4": [2.28, 8.26, 4.37], "Ge5": [9.14, 3.56, 5.72], "Ge6": [11.24, 7.53, 3.98], "Ge7": [11.37, 3.82, 7.86], "Ge9": [8.9, 8.1, 9.55], "Ge10": [4.76, 6.07, 8.62], "Ge11": [6.99, 10.24, 10.62], "Ge12": [6.53, 5.2, 6.1], "Ge14": [11.45, 9.59, 1.53], "Ge15": [11.59, 7.0, 0.05], "Ge16": [7.79, 3.45, 0.08], "Ge19": [1.91, 11.96, 1.64], "Ge21": [6.27, 8.64, 7.82], "Ge22": [1.46, 5.38, 4.52], "Ge23": [8.08, 2.16, 3.15], "Ge25": [1.69, 5.98, 7.75], "Ge26": [4.27, 10.29, 2.71], "Ge27": [8.71, 9.08, 5.16], "Ge28": [8.83, 0.97, 7.63], "Ge29": [9.58, 11.27, 3.32], "Ge30": [2.91, 0.26, 11.31], "Ge32": [6.08, 11.79, 7.94], "Ge33": [10.89, 10.91, 6.21], "Ge34": [8.46, 6.57, 0.05], "Ge36": [9.86, 2.34, 10.15], "O38": [3.25, 5.19, 11.72], "O39": [9.56, 7.76, 4.43], "O40": [2.94, 8.8, 5.89], "O41": [4.83, 7.73, 7.98], "O43": [11.53, 8.79, -0.01], "O44": [8.57, 9.64, 10.34], "O45": [2.31, 1.11, 9.91], "O46": [2.08, 5.5, 6.14], "O47": [5.08, 11.18, 6.7], "O49": [10.44, 12.4, 7.0], "O50": [1.82, 1.2, 2.97], "O52": [10.07, 6.33, 0.61], "O53": [6.27, 6.88, 5.38], "O54": [7.51, 5.14, 0.27], "O55": [5.95, 9.18, 11.47], "O56": [6.97, 11.88, 11.1], "O57": [3.13, 5.48, 8.61], "O59": [11.52, 8.02, 2.34], "O60": [10.43, 8.25, 8.81], "O61": [5.31, 6.21, 10.26], "O62": [8.24, 5.02, 6.13], "O63": [6.22, 10.17, 8.87], "O64": [4.79, 11.29, 4.02], "O66": [6.65, 1.74, 4.05], "O67": [5.46, 0.94, 9.17], "O68": [3.41, 10.66, 10.87], "O69": [0.05, 6.62, 10.62], "O70": [10.79, 3.67, 6.22], "O71": [7.53, 2.66, 1.59], "O72": [0.57, 8.5, 4.8], "O75": [0.45, 10.26, 7.03], "O76": [4.19, 2.83, 3.06], "O77": [3.09, 7.89, 10.53], "O78": [5.62, 4.22, 5.01], "O79": [4.4, 1.65, 5.67], "O81": [4.76, 7.38, 0.65], "O82": [5.75, 9.56, 2.13], "O83": [9.61, 9.71, 6.49], "O84": [9.32, 2.94, 11.68], "O85": [0.79, 2.65, 8.27], "O86": [3.53, 11.32, 1.53], "O89": [2.52, 11.57, 5.87], "O90": [5.87, 5.12, 7.69], "O91": [10.91, 11.18, 4.47], "O92": [8.34, 2.27, 6.58], "O93": [7.74, 7.86, 8.25], "O94": [8.72, 1.28, 9.34], "O96": [2.44, 6.63, 3.77], "O97": [9.0, 3.37, 4.0], "O99": [9.94, 10.38, 1.87], "O100": [0.87, 9.44, 10.06], "O101": [10.04, 3.64, 8.98], "O102": [11.99, 5.41, 8.09], "O103": [7.65, 11.82, 7.24], "O105": [3.03, 10.03, 8.31], "O106": [11.63, 5.87, 4.29], "O107": [6.57, 2.68, 11.16], "S108": [6.47, 8.43, 5.51]}}, {"charge": "+1", "unpaired_electrons": 1, "carriers": "on or beside the defect", "formation_energy_in_r2scan_ev": 2.12, "correction_included_in_hse06_ev": 0.39, "bonds_of_the_added_S": "Ge at 2.27, Ge at 2.28 Å", "atoms_with_most_spin": [{"atom": "S108", "spin": 0.83}, {"atom": "O53", "spin": 0.13, "from_the_added_atom_angstrom": 2.8, "bonds": "Ge at 1.76, Ge at 1.78 Å"}], "unpaired_electrons_tried_in_either_method": [1], "starts": {"HSE06": 1, "r²SCAN": 12}, "largest_force_ev_per_angstrom": 0.024, "relaxed_positions_of_atoms_that_moved_over_0.15_angstrom": {"Ge10": [4.61, 5.7, 8.66], "Ge21": [6.73, 7.33, 7.23], "Ge27": [8.81, 8.75, 4.77], "Ge31": [4.07, 6.67, 11.4], "O38": [3.25, 5.21, 11.8], "O41": [5.08, 7.1, 7.67], "O43": [11.35, 8.95, -0.13], "O46": [1.72, 5.42, 6.24], "O53": [7.32, 5.84, 6.52], "O57": [2.91, 5.41, 8.71], "O61": [5.24, 6.1, 10.22], "O62": [7.67, 3.12, 6.85], "O65": [0.87, 5.88, 0.86], "O73": [2.08, 3.38, 1.18], "O76": [4.24, 2.87, 2.91], "O77": [3.18, 7.95, 10.63], "O88": [1.78, 3.64, 4.09], "S108": [6.65, 8.11, 5.09]}}, {"charge": "0", "unpaired_electrons": 0, "lowest_of_the_charges_tried_at_fermi_levels": "above 1.44 eV", "formation_energy_in_r2scan_ev": 2.11, "bonds_of_the_added_S": "Ge at 2.17, Ge at 2.17 Å", "unpaired_electrons_tried_in_either_method": [0], "starts": {"HSE06": 1, "r²SCAN": 10}, "largest_force_ev_per_angstrom": 0.032, "relaxed_positions_of_atoms_that_moved_over_0.15_angstrom": {"Ge10": [4.63, 5.69, 8.61], "Ge21": [6.78, 7.23, 7.04], "O38": [3.26, 5.22, 11.72], "O41": [5.11, 6.95, 7.5], "O48": [8.34, 10.4, 4.1], "O53": [7.47, 5.63, 6.81], "O57": [2.92, 5.41, 8.69], "O61": [5.23, 6.19, 10.16], "O90": [5.37, 4.19, 8.11], "O99": [10.12, 10.46, 2.02], "S108": [6.6, 8.2, 5.11]}}, {"charge": "−1", "unpaired_electrons": 1, "carriers": "on or beside the defect", "formation_energy_in_r2scan_ev": 6.51, "correction_included_in_hse06_ev": 0.22, "bonds_of_the_added_S": "Ge at 2.15, Ge at 2.38 Å", "atoms_with_most_spin": [{"atom": "Ge27", "spin": 0.41, "from_the_added_atom_angstrom": 2.4, "bonds": "O at 1.78, O at 1.82, O at 2.07, S at 2.38 Å"}, {"atom": "S108", "spin": 0.31}], "unpaired_electrons_tried_in_either_method": [1], "starts": {"HSE06": 1, "r²SCAN": 12}, "largest_force_ev_per_angstrom": 0.015, "relaxed_positions_of_atoms_that_moved_over_0.15_angstrom": {"Ge1": [2.33, 3.01, 2.77], "Ge2": [0.01, 8.02, 9.3], "Ge4": [2.43, 8.22, 4.26], "Ge6": [11.15, 7.77, 3.98], "Ge7": [11.22, 3.8, 8.08], "Ge8": [5.93, 1.14, 11.19], "Ge9": [8.68, 8.25, 9.18], "Ge10": [4.63, 5.68, 8.63], "Ge14": [11.7, 9.69, 1.62], "Ge15": [11.62, 7.28, 0.02], "Ge17": [6.03, 8.57, 0.66], "Ge18": [5.09, 2.71, 4.24], "Ge19": [2.12, 12.02, 1.83], "Ge20": [2.52, 9.43, 9.8], "Ge21": [6.57, 7.29, 6.79], "Ge22": [1.33, 5.45, 4.6], "Ge23": [8.12, 2.19, 3.21], "Ge24": [4.2, 12.03, 5.47], "Ge25": [1.55, 5.88, 7.81], "Ge26": [4.56, 10.28, 2.91], "Ge27": [8.5, 8.59, 4.76], "Ge28": [9.02, 0.19, 7.66], "Ge29": [9.6, 11.23, 3.38], "Ge30": [2.9, 0.19, 11.35], "Ge32": [6.05, 12.11, 8.15], "Ge33": [11.03, 10.31, 5.97], "Ge34": [8.46, 6.67, -0.3], "Ge36": [9.89, 1.92, 10.19], "O37": [4.39, 0.87, 11.91], "O38": [3.21, 5.23, 11.77], "O39": [9.41, 7.65, 3.55], "O40": [3.01, 8.55, 5.88], "O41": [4.99, 6.96, 7.52], "O42": [8.97, 0.71, 2.96], "O43": [11.85, 9.04, 0.01], "O44": [8.49, 9.71, 10.15], "O45": [2.38, 1.17, 10.0], "O46": [1.89, 5.26, 6.24], "O47": [4.68, 12.11, 7.13], "O49": [9.86, 10.76, 7.2], "O50": [1.83, 1.35, 3.02], "O51": [1.09, 10.69, 2.23], "O52": [10.03, 6.69, 0.39], "O53": [7.39, 5.72, 6.77], "O54": [7.84, 5.06, -0.28], "O55": [5.93, 9.25, 11.38], "O57": [2.92, 5.4, 8.77], "O58": [11.49, 1.32, 10.53], "O59": [11.68, 8.05, 2.26], "O60": [10.3, 8.26, 8.56], "O61": [5.19, 6.19, 10.2], "O63": [6.02, 10.65, 9.08], "O64": [5.15, 11.06, 4.37], "O65": [0.81, 5.98, 0.72], "O66": [6.45, 1.83, 3.59], "O67": [5.89, 1.37, 9.46], "O68": [3.23, 10.58, 10.87], "O69": [-0.06, 6.84, 10.57], "O70": [10.47, 3.96, 6.52], "O71": [8.23, 3.3, 1.9], "O72": [0.78, 8.73, 4.47], "O73": [1.98, 3.43, 1.13], "O74": [8.38, 6.9, 10.23], "O75": [0.61, 10.23, 6.96], "O76": [4.05, 3.32, 2.99], "O77": [2.92, 7.86, 10.46], "O79": [4.07, 1.63, 5.13], "O80": [1.17, 7.57, 8.03], "O81": [4.64, 7.53, 0.56], "O82": [5.92, 9.65, 2.02], "O83": [10.44, 8.73, 5.48], "O84": [9.17, 2.3, 11.7], "O85": [0.64, 2.57, 8.32], "O86": [3.78, 11.52, 1.96], "O87": [1.75, 0.48, 0.37], "O88": [1.35, 3.88, 3.89], "O89": [2.64, 11.29, 5.61], "O91": [10.92, 11.36, 4.56], "O93": [7.54, 8.28, 7.87], "O94": [9.01, 0.67, 9.34], "O95": [3.41, 8.99, 3.06], "O98": [7.51, 7.69, 0.75], "O99": [10.21, 10.53, 1.9], "O100": [0.77, 9.52, 9.79], "O101": [9.96, 3.38, 9.23], "O102": [11.9, 5.34, 8.36], "O106": [11.6, 6.15, 4.49], "O107": [6.38, 2.6, 11.98], "S108": [6.2, 7.96, 4.79]}}]}